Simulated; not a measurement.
{"formula": "Mg2AgGa7", "space_group": "P-4m2", "property": "relaxed structure and formation energy", "method": {"name": "r²SCAN", "program": "dft", "known_error": "On alloys and other crystals with few anions or none in our tests, it missed measured formation enthalpies by 0.05 eV per atom and volumes by 1.5% on average. Its competing phases and elements may have used any of our builds. Put on one zero, their energies agreed within 0.13 meV per atom in nine of ten, but about one magnetic run in fifty ended in another state."}, "notes": ["A learned potential took the relaxation's first steps, and DFT finished it. No distortion of lower symmetry was looked for, except any that an order of spins or orbitals brings, so the crystal may be unstable against one.", "The hull is built from a list of measured and predicted phases of these elements, in the same method. Most of those were relaxed by a learned potential and then loosely by DFT, which in a few left the potential's cell as it was.", "In our tests the cohesive energies of 22 transition metals missed by 0.4 eV per atom on average, and a compound carries its elements' errors in proportion.", "The states at the Fermi level are averaged over about 0.1 eV.", "A label such as Ga1 counts that element's sites, in the structure's order.", "The formation energy is relative to hcp Mg, fcc Ag and α-Ga.", "Our list of phases has no other structure of this formula, so none was compared."], "values": {"formation_energy_eV_per_atom": -0.02, "energy_above_hull_meV_per_atom": 78, "cohesive_energy_eV_per_atom": 2.64, "band_gap_eV": 0.0, "states_at_fermi_level_per_eV_per_atom": 0.25, "unenhanced_sommerfeld_coefficient_mJ_per_K2_per_mol_of_atoms": 0.59, "density_g_per_cm3": 5.65, "volume_Å3_per_atom": 18.94, "magnetic_order": "none", "dimensions_of_bonding": 3, "is_polar": false, "nearest_neighbours_Å": {"Ga–Ga": 2.42, "Ag–Ga": 2.62, "Mg–Ga": 3.03}, "neighbours": {"Mg": "10 Ga (4 at 3.03, 2 at 3.24 and 4 at 3.28 Å) and 2 Ag at 3.24 Å", "Ag": "8 Ga (4 at 2.62 and 4 at 2.90 Å) and 4 Mg at 3.24 Å [distorted cuboctahedron]", "Ga1": "4 Ga at 2.62 Å, 4 Ag at 2.90 Å and 4 Mg at 3.24 Å [distorted cuboctahedron]", "Ga2 and Ga3": "8 Ga at 2.59 to 2.90 Å", "Ga4": "5 Ga (1 at 2.42 and 4 at 2.59 Å) and 4 Mg at 3.28 Å", "Ga5": "3 Ga (1 at 2.42 and 2 at 2.62 Å), 2 Ag at 2.62 Å and 4 Mg at 3.03 Å"}, "lowest_mixture_of_other_formulas": [{"formula": "Mg2Ga5", "space_group": "I4/mmm", "share_of_atoms": 0.7, "formation_energy_eV_per_atom": -0.137, "structure_is_from": "the Materials Project"}, {"formula": "Ga", "share_of_atoms": 0.167}, {"formula": "Ag3Ga", "space_group": "R3", "share_of_atoms": 0.133, "formation_energy_eV_per_atom": -0.014, "structure_is_by_analogy": true}], "energy_above_that_mixture_meV_per_atom": 78}, "structure": {"cell": {"a": 4.1, "c": 11.269}, "sites": [["Mg", "2g", 0, 0.5, 0.223], ["Ag", "1a", 0, 0, 0], ["Ga", "1b", 0.5, 0.5, 0], ["Ga", "1c", 0.5, 0.5, 0.5], ["Ga", "1d", 0, 0, 0.5], ["Ga", "2g", 0, 0.5, 0.6407], ["Ga", "2g", 0, 0.5, 0.8552]], "relaxed_in": "r²SCAN", "before_relaxation": {"source": "a guess, made by putting other elements into another crystal's structure, and relaxing or resizing it with learned potentials", "space_group": "P-4m2", "cell": {"a": 4.091, "c": 11.298}, "sites": [["Mg", "2g", 0, 0.5, 0.2187], ["Ag", "1a", 0, 0, 0], ["Ga", "1b", 0.5, 0.5, 0], ["Ga", "1c", 0.5, 0.5, 0.5], ["Ga", "1d", 0, 0, 0.5], ["Ga", "2g", 0, 0.5, 0.6405], ["Ga", "2g", 0, 0.5, 0.8546]]}}, "notes_on_the_results": {"notes": ["The relaxed crystal is itself among the listed phases, one built by analogy with a form of Ca₂AgGa₇.", "No moments survive from a start with parallel spins."]}, "run_times": {"relaxation_and_ground_state": ["The learned potential PET-MAD, first guess at the structure, which DFT may not use (10 atoms): 14 s on 4 vCPUs (Intel Xeon).", "r²SCAN single point, 4 runs (10 atoms): from 9 s (196 k-points, light settings) to 29 s (196 k-points, spin-polarised, light settings) on 4 vCPUs (AMD EPYC), summing to 67 s.", "r²SCAN relaxation (10 atoms, 196 k-points, 5 steps): 26 s on 4 vCPUs (AMD EPYC).", "r²SCAN single point with band energies (10 atoms, 256 k-points, bands at 115 k-points): 11 s on 16 vCPUs (AMD EPYC).", "Together these used 10 vCPU-minutes."]}}